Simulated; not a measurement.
{"formula": "Sr3AuGa3Ge2", "space_group": "P-62m", "property": "optical response and colour of a metal", "method": {"name": "r²SCAN", "program": "dft", "known_error": "In our tests on 21 metals, its reflectance near 633 nm missed the measured one by 4 percentage points in the median, but by 19 to 28 in copper, TiN and AuAl₂, and in an earlier test by 38 in VN."}, "notes": ["The spectrum is that of independent particles, without local fields or spin–orbit coupling. The free electrons' damping isn't calculated, but taken as 0.1 eV. The transitions between bands are smeared by 0.1 eV, and their lifetimes, which would smooth peaks and dips, are left out.", "A reflectance is a flat surface's at normal incidence, and the colour is that of its mirror reflection in daylight. They and ε are means over polarisations. The film is free-standing and has that mean ε, and the sunlight is AM1.5G. The sphere is far smaller than the wavelength, and a value for a range is a mean over photon energy. The dip is the lowest clear local minimum from 390 to 750 nm, and its place is only rough.", "The lowest plasmon is taken as the first energy at which ε₁ rises through zero with an ε₂ under 2, or under 5 if that zero is sharp. The strongest peak of energy loss can lie far higher. Over 8 eV ε₁ often grazes zero, so the plasmon can be many eV wide, and another zero could have counted. Its energy hasn't been tested against measurement."], "values": {"unscreened_plasma_energy_of_free_electrons_eV": 2.91, "least_unscreened_plasma_energy_over_polarisations_eV": 2.6, "polarisation_of_plasmon_and_onset": "along c", "lowest_plasmon_eV": 12.99, "interband_onset_eV": null, "reflectance_percent": {"450 nm": 52, "550 nm": 63, "633 nm": 64, "650 nm": 63}, "permittivity_at_633_nm": {"ε1": -3.8, "ε2": 33}, "dip_in_reflectance": {"wavelength_nm": 420, "reflectance_percent": 52}, "interband_ε2": {"0.5 eV": 11, "0.75 eV": 17, "1 eV": 23, "1.25 eV": 42, "1.5 eV": 34, "2 eV": 32, "3 eV": 15, "5 eV": 5.3}, "plasmonic_quality_−ε1/ε2_at_633_nm": 0.11, "colour_CIELAB": {"L*": 83, "a*": -2, "b*": 8, "C*": 8}, "sunlight_absorbed_by_an_opaque_piece_percent": 42, "daylight_through_a_10_nm_film_percent": 18, "width_of_hyperbolic_range_eV": 0.0, "absorption_of_a_small_sphere_in_water_um2_per_um3": {"400 to 700 nm": 15, "700 to 1350 nm": 3.2}, "mean_interband_ε2_from_800_to_2500_nm": 27}, "structure": {"cell": {"a": 7.328, "c": 4.553}, "sites": [["Sr", "3f", 0.4217, 0, 0], ["Au", "1a", 0, 0, 0], ["Ga", "3g", 0.7643, 0, 0.5], ["Ge", "2d", "1/3", "2/3", 0.5]], "relaxed_in": "r²SCAN", "starting_structure": "a calculated one from the Alexandria database"}, "ground_state": {"method": "r²SCAN", "program": "dft", "energy_above_hull_meV_per_atom": 114, "magnetic_order": "none"}, "notes_on_the_results": {"notes": ["The free electrons' plasma energy is 2.91 eV (2.6 across c and 3.4 along c). The plasmon is given for light polarised along c, where the crystal conducts best. That polarisation's ε₁ first rises through zero at 0.64 eV, but with an ε₂ of 12 that is too damped to count as a plasmon. The lowest zero that is sharp, or has little loss, is the plasmon at 12.99 eV.", "Up to 8 eV, the mean ε₂ of the transitions between bands has a local peak of 43 at 1.3 eV. For light polarised along c, the ε₂ of the transitions between bands is already over 1 at 0.3 eV, the lowest energy that is looked at, so no onset is given. A clear window, in which it stays under 1 just above the plasmon, is looked for only where the plasmon lies under 5 eV.", "At 633 nm, depending on the polarisation, it reflects 65% across c and 61% along c, a contrast of 3 points by the unrounded values.", "The absorption of a small sphere of it in water has no strong, clear peak between 0.5 and 5 eV, but rises to 108 μm² per μm³ by 5 eV. The sphere's plasmon needs ε₁ near −3.5 and a small ε₂.", "From 3.62 eV to 4.72 eV, ε₁ is negative for one polarisation and positive for another, and that is the widest of several such stretches. But to count as hyperbolic it has to be larger in size than ε₂ in both, and no such range is 0.05 eV wide. Within that stretch it comes nearest at 3.84 eV, where ε is −5.9 + 6.9i across c and 1.9 + 7.9i along c."]}, "run_times": {"this_property": ["r²SCAN single point with independent-particle optics (9 atoms, 360 k-points, 134 bands, k·p interpolation between the k-points): 78 s on 4 vCPUs (AMD EPYC)."]}}